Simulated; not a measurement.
{"molecule": "As(OEt)", "what": "The cross section and rate for the ionisation of ethoxoarsenic by electrons, with its polarisability, in the gas", "formula": "C2H5AsO", "ligands": {"OEt": "ethoxo"}, "about": "Each species is calculated as one molecule in vacuum, in its lowest form found. Molecules are chosen to fill series, and some have never been made.", "series": ["The ions of M(OEt), in the gas", "The ions of AsX, in the gas", "The ions of As(OEt)ₙ, in the gas"], "method": {"structure": "The lowest form found of the neutral, a triplet, from starts that the learned potential OrbMol-v2 proposed. It was relaxed in ωB97X-D3(BJ), in PySCF.", "cross_section": "The binary-encounter-Bethe (BEB) model of Kim and Rudd (Phys. Rev. A 50, 3954), a formula with no fitted constant, on the binding and kinetic energies of Hartree–Fock orbitals from PySCF 2.15.1. Those are in def2-TZVP. The level with the largest share (96%) of the orbital that ωB97X-D3(BJ)'s ion lacks is moved to ωB97M-V's vertical ionisation energy, as is any that lies above that, and the others keep Hartree–Fock's energies, which are often too deep. The rates depend strongly on those levels, so they're rougher than the peak. It's the total over all the ions that a collision gives, but leaves out excitation followed by autoionisation. Orbitals of like energies are listed together. Atoms beyond Ne have that basis uncontracted, and SBKJC core potentials, after Huo and Kim (Chem. Phys. Lett. 319, 576). Ionisation from those cores is left out.", "on_G₀W₀'s_levels": "The same sum, on ωB97X-D3(BJ)'s orbitals in that basis, with their binding energies from PySCF's G₀W₀ (density-fitted, by analytic continuation), and with no level moved. Each estimates a band of the photoelectron spectrum, without spin–orbit coupling, though beyond about 20 eV a real band often breaks up into satellites. Levels that DFT puts deeper than 40 eV only keep DFT's energies, and are marked so. A level's make-up is Löwdin's, in the free atoms' orbitals. Each spin has levels of its own, which only roughly stand for the ion's multiplets.", "dipole_and_polarisability": "ωB97M-V without its VV10 term, in PySCF, with all electrons in x2c-TZVPPall and diffuse functions. The polarisability is the electronic part alone, from the dipole in small static fields."}, "checks_against_measurements": ["On 13 measured peak cross sections of main-group molecules (etchants, CO2 and halides of Si, Ga, Ge and Sn), BEB on Hartree–Fock's levels is off by a mean of 1.54 Å² (20.6%), and it misses the limits that were set beforehand (20% in values, 50% in their differences, and 85% of those with the right sign). Its mean signed error is -9.8%, and its largest is 3.71 Å². Its differences between related molecules are 38% off, and 10 of the 11 that are clearly not zero have the right sign. On those 13, BEB on G₀W₀'s levels is off by 22.7%, and misses the limits too. On 7 more (alcohols, oxides of nitrogen and C2H2), which are too few to judge, the two are off by 12.5% and 20.6%, or 16.1% and 19.5% with a rough value for SiMe4.", "The rates, and the cross sections away from the peak, aren't checked.", "On 240 measured photoelectron bands up to 20 eV, of 50 small closed-shell molecules with no metal (matched in order), G₀W₀ is off by a mean of 0.24 eV (1.6%) and at most 1.0 eV, which passes the limit of 3% that was set beforehand. On 58 measured first bands of closed shells, many with heavy atoms, G₀W₀ is off by a mean of 0.15 eV (1.3%) and at most 0.5 eV, which passes the limit of 3% that was set beforehand. Radicals' aren't checked.", "On 16 measured polarisabilities (of hydrides, halides, three metallocenes and OsO4), ωB97M-V is off by a mean of 0.31 Å³ (3.6%), which passes the limit of 6% that was set beforehand, as do its trends. It had no case like this one, so this counts as unchecked."], "vertical_ionisation_energy_eV": {"ωB97M-V": 8.09, "PBE0-D3(BJ)": 8.18, "r²SCAN-D4": 8.17, "B2GP-PLYP-D3(BJ)": 8.05, "CCSD(T)": 8.11}, "Hartree–Fock_orbitals_[binding_eV,kinetic_eV,electrons]": [[8.9, 22.8, 1, "moved to the ionisation energy"], [9.3, 18.6, 1], [11.9, 40.7, 1], [12.1, 47.2, 1], [12.7, 45.6, 1], [12.8, 38.5, 1], [13.9, 32.9, 1], [14.4, 32.8, 2], [14.8, 36.9, 1], [15.2, 26.7, 1], [15.8, 42.0, 2], [16.6, 35.6, 1], [17.6, 28.8, 1], [17.9, 32.0, 1], [19.5, 33.3, 1], [21.8, 28.1, 1], [22.9, 37.9, 1], [23.2, 33.7, 1], [27.6, 38.4, 2], [36.5, 67.5, 2], [306.1, 436.0, 4], [559.4, 794.5, 2]], "BEB_cross_section_Å²": {"10 eV": 0.331, "12 eV": 0.8, "15 eV": 1.8, "20 eV": 3.99, "30 eV": 7.25, "50 eV": 9.91, "70 eV": 10.5, "100 eV": 10.1, "200 eV": 8.01, "500 eV": 4.69, "1000 eV": 2.84}, "its_peak": {"eV": 73, "Å²": 10.5}, "BEB_rate_coefficient_for_Maxwellian_electrons_m³_per_s": {"kT = 2 eV": {"value": 4.4e-16, "with_the_methods'_highest_and_lowest_ionisation_energies": [4.2e-16, 4.4e-16]}, "kT = 3 eV": {"value": 2.8e-15, "with_the_methods'_highest_and_lowest_ionisation_energies": [2.7e-15, 2.8e-15]}, "kT = 5 eV": {"value": 1.6e-14, "with_the_methods'_highest_and_lowest_ionisation_energies": [1.5e-14, 1.6e-14]}, "kT = 10 eV": {"value": 7.5e-14, "with_the_methods'_highest_and_lowest_ionisation_energies": [7.5e-14, 7.5e-14]}}, "on_G₀W₀'s_levels": {"G₀W₀_levels_[binding_eV,kinetic_eV,electrons,make-up]": [[8.3, 25.5, 1, "80% As 4p"], [8.8, 19.6, 1, "91% As 4p"], [11.0, 48.2, 1, "59% O 2p, 20% H 1s"], [11.3, 47.5, 1, "49% O 2p"], [11.7, 41.9, 1, "40% O 2p, 26% H 1s"], [11.7, 48.0, 1, "46% O 2p, 25% C 2p"], [13.6, 33.9, 3, "43% C 2p, 30% H 1s"], [13.7, 32.7, 1, "46% C 2p, 34% H 1s"], [14.5, 40.1, 2, "53% C 2p, 29% O 2p"], [14.7, 31.8, 1, "31% C 2p, 24% As 4s"], [15.5, 34.7, 1, "31% C 2p, 22% O 2p"], [16.4, 28.8, 2, "56% C 2p, 24% H 1s"], [18.2, 31.1, 1, "35% As 4s, 27% O 2p"], [19.3, 30.5, 1, "35% As 4s"], [20.7, 38.5, 1, "31% C 2s, 29% H 1s"], [20.8, 33.8, 1, "25% As 4s, 25% C 2s"], [24.4, 39.4, 2, "50% C 2s, 24% H 1s"], [31.0, 67.3, 2, "64% O 2s"], [280.2, 435.5, 4, "99% C 1s", "DFT's"], [523.2, 793.8, 2, "100% O 1s", "DFT's"]], "BEB_cross_section_Å²": {"10 eV": 0.355, "12 eV": 0.915, "15 eV": 2.15, "20 eV": 4.66, "30 eV": 8.26, "50 eV": 11.1, "70 eV": 11.6, "100 eV": 11.2, "200 eV": 8.77, "500 eV": 5.1, "1000 eV": 3.08}, "its_peak": {"eV": 71, "Å²": 11.6}, "BEB_rate_coefficient_for_Maxwellian_electrons_m³_per_s": {"kT = 2 eV": 4.9e-16, "kT = 3 eV": 3.2e-15, "kT = 5 eV": 1.8e-14, "kT = 10 eV": 8.6e-14}, "agreement": "Its first level, at 8.27 eV, is 2% above ωB97M-V's vertical ionisation energy without its spin–orbit shift. Its peak is 11% above that on Hartree–Fock's levels, and its rate at kT = 3 eV is 15% above theirs."}, "in_ωB97M-V": {"dipole_moment_D": 1.25, "mean_polarisability_Å³": 9.43}, "atoms_in_ωB97X-D3(BJ)_Å": "As 0.000 0.000 0.000; C -3.843 -0.932 0.993; C -2.718 -0.012 0.568; O -1.515 -0.780 0.476; H -3.621 -1.382 1.964; H -4.778 -0.372 1.073; H -3.976 -1.733 0.263; H -2.937 0.444 -0.404; H -2.582 0.796 1.297", "run_times": ["ωB97X-D3(BJ) relaxations of a neutral species, with its vibrations, and its single points in four functionals and with spin–orbit coupling, and its ions at that structure, its Hartree–Fock orbitals and its dipole in small fields, in PySCF (9 atoms): 943 s on 4 vCPUs (AMD EPYC).", "ωB97X-D3(BJ) single points of a neutral and its cation, with the neutral's Hartree–Fock orbitals and G0W0 levels, in PySCF (9 atoms): 69 s on 4 vCPUs (Intel Xeon)."]}